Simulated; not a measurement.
{"formula": "RbCaPbF7", "space_group": "Cmcm", "property": "band gap", "method": {"name": "HSE06, without phonons or spin–orbit coupling, but for the values that name the coupling", "program": "dft"}, "notes": ["The change that spin–orbit coupling makes to the gap is from HSE06 made self-consistent with it.", "Coordinates of k are in the reciprocal axes of the conventional cell."], "values": {"band_gap_eV": 5.14, "gap_type": "indirect", "valence_top_at": "zone-boundary point k = (0, 1, 0)", "conduction_bottom_at": "Γ", "least_direct_gap_eV": 5.21, "least_direct_gap_at": "Γ", "band_gap_with_spin_orbit_eV": 5.17, "least_direct_gap_with_spin_orbit_eV": 5.23}, "structure": {"cell": {"a": 6.943, "b": 11.219, "c": 8.642}, "sites": [["Rb", "4a", 0, 0, 0], ["Ca", "4c", 0, 0.3103, 0.25], ["Pb", "4c", 0, 0.6974, 0.25], ["F", "4c", 0, 0.5104, 0.25], ["F", "8f", 0, 0.2919, 0.5093], ["F", "8g", 0.1789, 0.8547, 0.25], ["F", "8g", 0.2015, 0.1441, 0.25]], "relaxed_in": "r²SCAN", "starting_structure": "a guess, made by putting other elements into another crystal's structure, and relaxing or resizing it with learned potentials"}, "ground_state": {"method": "r²SCAN", "program": "dft", "energy_above_hull_meV_per_atom": 0, "band_gap_eV": 3.71, "band_gap_with_spin_orbit_eV": 3.74, "magnetic_order": "none"}, "notes_on_the_results": {"on_the_method": {"known_error": "In our tests on ten ionic halides to which it gave 4 to 6 eV, HSE06 was 1.1 to 2.6 eV narrower than the measured band gap."}}, "run_times": {"this_property": ["HSE06 single point with band energies (20 atoms, 3×3×3 k-mesh, bands at 5 k-points): 30 s on 16 vCPUs (Intel Xeon).", "HSE06 single point (20 atoms, 16 k-points): 14 s on 16 vCPUs (Intel Xeon).", "HSE06+SOC single point (20 atoms, 16 k-points): 96 s on 16 vCPUs (Intel Xeon).", "Together these used 37 vCPU-minutes."]}}